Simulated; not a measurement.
{"title": "Cl* + H* → HCl(g), at the two atoms of one dimer (Si–Cl and Si–H) on Si(001)-2×1, with one Sb atom just under the site", "sort": "recombinative desorption", "process": "epitaxy on Si from the vapour, or its doping, pretreatment or contamination", "equation": "Cl* + H* → HCl(g)", "surface": "Si(001)-2×1, with one Sb atom just under the site: rows of dimers, eight to a cell. It is clean but for the reacting site. The site is the two atoms of one dimer (Si and Si), of which the first bears Cl and the second H. In the equation, * marks a group on the surface.", "series": [{"series": "recombinative desorption, as a guest atom changes (reaction: Cl* + H* → HCl(g); crystal: Si; face: (001)-2×1; cover of the other sites: none; at the two atoms of one dimer (Si–Cl and Si–H))", "what_changes": "a guest atom", "here": "with one Sb atom just under the site"}, {"series": "recombinative desorption, as the reaction changes (crystal: Si; face: (001)-2×1; cover of the other sites: none; site: the two atoms of one dimer; a guest atom: with one Sb atom just under the site)", "what_changes": "the reaction", "here": "Cl* + H* → HCl(g), at the two atoms of one dimer (Si–Cl and Si–H)"}, {"series": "recombinative desorption, as the cover of the other sites changes (reaction: Cl* + H* → HCl(g); crystal: Si; face: (001)-2×1; a guest atom: with one Sb atom just under the site; at the two atoms of one dimer (Si–Cl and Si–H))", "what_changes": "the cover of the other sites", "here": "none"}, {"series": "recombinative desorption, as the site changes (reaction: Cl* + H* → HCl(g); crystal: Si; face: (001)-2×1; cover of the other sites: none; a guest atom: with one Sb atom just under the site)", "what_changes": "the site", "here": "at the two atoms of one dimer (Si–Cl and Si–H)"}], "method": {"slab": "The slab has 7 atomic layers, and was built at the bulk's r²SCAN+rVV10 lattice constants. Its lowest two layers are held, as is the underside's ending of H. The top's reconstruction and cover were chosen, and weren't tested against others. For this record DFT relaxed all but the 64 held atoms of the slab's 146 (Si₁₁₁SbH₃₃Cl), in a periodic cell of 15.37 by 15.37 Å at 90° (2.36 nm²) that is 25 Å high.", "dft": "Plane-wave PAW DFT in our DFT code, with a cutoff of 510 eV (around which the plane waves fade out), the single k-point (0.25, 0.25), Gaussian smearing of 0.02 eV and a dipole correction. Each gas is one molecule in a box, at the same cutoff. Structures were converged on r²SCAN+rVV10's own forces, to 0.03 eV/Å unless a doubt says otherwise, by our optimiser, in which a learned potential only chooses the next point. Each energy is then a single point with a search for lower electronic states, magnetic ones included. The values in HSE06-D3(BJ), rev-vdW-DF2 and RPBE are such single points on r²SCAN+rVV10's structures, and not those methods' own minima or saddles. RPBE has no dispersion term, so can put a state that dispersion binds, as it does a large adsorbed molecule, far too high.", "search": "Paths were searched with the potential PET-MAD (PET-MAD-S 1.6, learned from r²SCAN without spin), with D3(BJ) added. From 3 choices of reacting atoms it relaxed 96 poses with the bonds half made, tried to climb from 6 of them to saddles, and drove the bonds from 10 other starts, and found 14 paths, repeats included. 2 of the lowest paths were then tried in DFT. The record gives one that runs downhill from the gas if there is one, and otherwise the lowest, preferring those without side reactions. A lower path, or another reaction altogether, may exist.", "zero_point_terms": "They are harmonic, from the vibrations of 8 atoms at and around the reacting bonds, with all the others held. Each is for r²SCAN+rVV10's own states, and needn't suit a method whose value is between others.", "warnings": "The optimiser's points go through the program's interface for dynamics, which can warn of a trajectory's energy whenever the search jumps to an unrelated structure. A real change of electronic state at a given structure shows against its single point, and is then listed as a doubt."}, "known_errors": ["This sort of step missed our check against measurements. Against 6 measured barriers to the desorption of H₂ from Si, Ge and diamond, and of HCl and HBr from Ge, with zero-point terms added and the lowest of our mechanisms for each, r²SCAN+rVV10 was off by 0.33 eV on average (15% of their mean size), and too high in 4. On the same structures the error was 0.34 eV (15%) in HSE06-D3(BJ), 0.43 eV (19%) in rev-vdW-DF2, 0.49 eV (21%) in RPBE. Of 8 differences over 0.3 eV between those cases, r²SCAN+rVV10 had the right sign in 8, and was off by 0.63 eV (39%) on average. Most of the references rest on desorption peaks with an assumed prefactor, and are uncertain by about 15%. The largest misses, on diamond, are each for one mechanism. ", "In 94 random steps of this kind, a second search with two to four times the tries found a path more than 0.1 eV lower, or one with no barrier, in 6, where barriers averaged 1.0 eV. Six slower ones hadn't ended, and neither search can find a mechanism that wasn't among its routes.", "On our structures, mostly of non-metals, VASP's single points repeated 133 of r²SCAN+rVV10's barriers to 0.008 eV on average (1% of their mean size), and 159 reaction energies to 0.012 eV (1%). A finer k-mesh moved such values by under 0.01 eV on average (under 1%), and by 0.17 eV at most.", "Energies are electronic ones, extrapolated to no smearing, with no zero-point, thermal or entropy terms and no spin–orbit coupling. They hold for this slab and coverage, and the slab's size wasn't varied for this case."], "doubts": ["Some of these results are doubtful; see the notes after them."], "reacting_bonds": {"site_and_mechanism": "the two groups join and leave", "bonds_to_form": ["Cl146–H145"], "bonds_to_break": ["Si12–H145"], "pairs_that_the_search_drew_together": ["Si12–Cl146"], "bonds_free_to_break_or_stay": ["Si11–Cl146"]}, "outcome": "No saddle was found. The atoms were dragged into the product's bonding, and fell out of it when they were let go. So as far as it was followed, the step needs only the rise to the products apart. The rest of the way to the gas wasn't calculated.", "values": [{"quantity": "rise with no saddle", "definition": "The energy of the products apart less that of the surface before the step. r²SCAN+rVV10 found no saddle on the way. The other methods didn't test for one.", "eV": {"r²SCAN+rVV10": 2.96, "HSE06-D3(BJ)": 2.92, "rev-vdW-DF2": 2.63, "RPBE": 2.33}, "agreement": "The slab's 3 methods with dispersion span 0.33 eV, or 11% of r²SCAN+rVV10's value.", "zero_point_term_to_add_eV": {"r²SCAN+rVV10": -0.09}}, {"quantity": "reaction energy", "definition": "The energy of the products apart less that of the surface before the step. It's negative where the step releases energy. The surface after is the lowest of 3 relaxed forms.", "eV": {"r²SCAN+rVV10": 2.96, "HSE06-D3(BJ)": 2.92, "rev-vdW-DF2": 2.63, "RPBE": 2.33}, "agreement": "The slab's 3 methods with dispersion agree on the sign, and span 0.33 eV, or 11% of r²SCAN+rVV10's value. RPBE, without dispersion, has the same sign as r²SCAN+rVV10.", "zero_point_term_to_add_eV": {"r²SCAN+rVV10": -0.09}}], "notes": ["HSE06-D3(BJ)'s values are less sure, since the program warned of the surface before the step and the surface after the step (dispersion reference change, gap may close)."], "states": {"about": "All of these are r²SCAN+rVV10's, unless a key names another method. An atom's number is its place in the cell, and a bonded neighbour is any atom within about 1.3 times the sum of the covalent radii, which at a saddle can be a mere contact. Energies count from the surface before the step, with any arriving gas far away. Stiff vibrations are the harmonic ones above 1300 cm⁻¹, of the atoms around the reacting bonds alone. Bader's charges are left out where their basins were doubtful, and on a slab with covalent bonds between like atoms, where their signs can mislead. Löwdin's are on another scale, and are too positive by the electrons that their orbitals miss, as their mean shows. Atoms' moments are Hirshfeld's. A slab's gap and edges are those of the whole thin slab at its k-points, surface states and underside included, so they aren't the material's own. Those points omit Γ, so they can overstate even the slab's gap, and serve only to compare states. Where a molecule has no bound empty level, its LUMO is a state of its box. The dipole is the whole cell's, and is positive where its positive end is on top.", "in_order": [{"state": "the surface before the step", "is": "a minimum", "energy_eV": 0.0, "lengths_Å": {"Cl146–H145": 3.69, "Si12–H145": 1.49, "Si12–Cl146": 3.7, "Si11–Cl146": 2.07}, "stiff_vibrations_per_cm": [2174], "bonded_neighbours_Å": {"Si11": "Cl146 2.07, Si27 2.35, Si12 2.40, Sb23 2.58", "Si12": "H145 1.49, Si28 2.35, Si24 2.37, Si11 2.40", "H145": "Si12 1.49", "Cl146": "Si11 2.07"}, "loewdin_charges_e": {"Si11": 0.37, "Si12": 0.15, "H145": -0.03, "Cl146": -0.21, "mean of all atoms": 0.04}, "moments_muB": {"cell": 1.0, "Si8": 0.55}, "gap_eV": {"r²SCAN+rVV10": 0.35, "HSE06-D3(BJ)": 0.65}, "band_edges_from_the_vacuum_eV": {"r²SCAN+rVV10": {"highest_filled": -5.13, "lowest_empty": -4.78}, "HSE06-D3(BJ)": {"highest_filled": -5.23, "lowest_empty": -4.59}}, "dipole_e_Å": -0.42}, {"state": "the path's start", "is": "a minimum", "energy_eV": 0.0, "lengths_Å": {"Cl146–H145": 3.69, "Si12–H145": 1.49, "Si12–Cl146": 3.7, "Si11–Cl146": 2.07}}, {"state": "the path's end", "is": "no minimum, but the point to which the atoms were dragged", "energy_eV": 2.84, "lengths_Å": {"Cl146–H145": 1.28, "Si12–H145": 3.51, "Si12–Cl146": 4.31, "Si11–Cl146": 4.19}}, {"state": "the surface after the step", "is": "a minimum", "bonded_neighbours_Å": {"Si11": "Si12 2.37, Si27 2.41, Sb23 2.64", "Si12": "Si28 2.31, Si24 2.33, Si11 2.37"}, "loewdin_charges_e": {"Si11": -0.12, "Si12": 0.15, "mean of all atoms": 0.04}, "moments_muB": {"cell": 1.0, "Si12": 0.23, "Si7": 0.14}, "gap_eV": {"r²SCAN+rVV10": 0.19, "HSE06-D3(BJ)": 0.33}, "band_edges_from_the_vacuum_eV": {"r²SCAN+rVV10": {"highest_filled": -4.92, "lowest_empty": -4.73}, "HSE06-D3(BJ)": {"highest_filled": -4.86, "lowest_empty": -4.54}}, "dipole_e_Å": -0.36}, {"state": "the leaving gas", "is": "a molecule of HCl", "lengths_Å": {"Cl146–H145": 1.28}, "stiff_vibrations_per_cm": [2973], "bonded_neighbours_Å": {"H145": "Cl146 1.28", "Cl146": "H145 1.28"}, "loewdin_charges_e": {"H145": 0.28, "Cl146": -0.19, "mean of all atoms": 0.05}, "homo_lumo_gap_eV": {"r²SCAN+rVV10": 7.77, "HSE06-D3(BJ)": 8.29}}]}, "structures": {"about": "Positions in Å of the reacting groups and the atoms that hold them, with the vacuum along +z. The slab is periodic in its plane, so two bonded atoms may be printed a cell apart. The minima and saddles are r²SCAN+rVV10's.", "the path's start": "Si11 8.45 7.85 15.06; Si12 10.85 7.70 15.01; Sb23 7.76 5.65 13.91; Si24 11.44 5.75 13.81; Si27 7.81 9.72 13.80; Si28 11.45 9.60 13.75; H145 11.38 7.73 16.40; Cl146 7.74 7.84 17.00", "the surface after the step": "Si11 8.43 7.89 15.47; Si12 10.63 7.74 14.58; Sb23 7.74 5.86 13.92; Si24 11.44 5.69 13.82; Si27 7.83 9.53 13.82; Si28 11.47 9.74 13.80"}, "notes_on_the_results": {"doubts": ["Another proposed path, which might be lower, came to nothing in DFT. It reacted in another way first."]}, "run_times": ["relaxations with the learned potential PET-MAD and D3(BJ) (146 atoms): 91 s on 8 vCPUs (AMD EPYC).", "r²SCAN+rVV10 relaxation in our DFT code, with the learned potential PET-MAD choosing the steps, 6 runs (144 to 146 atoms): 251 to 791 s each on 16 vCPUs (AMD EPYC).", "r²SCAN+rVV10 single point in our DFT code, with a search for lower electronic states, 8 runs (144 to 146 atoms): 198 to 410 s each on 16 vCPUs (AMD EPYC, Intel Xeon).", "search for the step's paths with the learned potential PET-MAD and D3(BJ) (146 atoms): 6,372 s on 16 vCPUs (AMD EPYC).", "r²SCAN+rVV10 search for saddles and their ends in our DFT code, with the learned potential PET-MAD choosing the steps (146 atoms): 8,947 s on 16 vCPUs (AMD EPYC).", "r²SCAN+rVV10 relaxation of a molecule in our DFT code, with the learned potential PET-MAD choosing the steps (2 atoms): 28 s on 8 vCPUs (Intel Xeon).", "r²SCAN+rVV10 single point of a molecule in our DFT code, with a search for lower electronic states (2 atoms): 28 s on 8 vCPUs (AMD EPYC).", "rev-vdW-DF2 single point of a molecule in our DFT code, with a search for lower electronic states (2 atoms): 22 s on 8 vCPUs (Intel Xeon).", "RPBE single point of a molecule in our DFT code, with a search for lower electronic states (2 atoms): 9 s on 8 vCPUs (AMD EPYC).", "HSE06-D3(BJ) single point of a molecule in our DFT code, with a search for lower electronic states (2 atoms): 24 s on 8 vCPUs (Intel Xeon).", "rev-vdW-DF2 single point in our DFT code, with a search for lower electronic states, 2 runs (144 to 146 atoms): 189 to 199 s each on 16 vCPUs (AMD EPYC).", "RPBE single point in our DFT code, with a search for lower electronic states, 2 runs (144 to 146 atoms): 102 to 134 s each on 16 vCPUs (AMD EPYC).", "HSE06-D3(BJ) single point in our DFT code, with a search for lower electronic states, 2 runs (144 to 146 atoms): 20 to 23 s each on one H200.", "r²SCAN+rVV10 force constants by finite differences in our DFT code, 2 runs (144 to 146 atoms): 2,176 to 3,676 s each on 16 vCPUs (Intel Xeon).", "r²SCAN+rVV10 force constants by finite differences in our DFT code (2 atoms): 27 s on 8 vCPUs (AMD EPYC)."]}